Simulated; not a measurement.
{"formula": "La3IrAl3Ge2", "space_group": "P-62m", "property": "electric field gradients and quadrupole couplings", "method": {"name": "r²SCAN", "program": "dft", "known_error": "These runs use's own PAW data, which differ from the ground state's."}, "notes": ["The gradients are for atoms at rest. Vzz is the tensor's principal value of largest size. A coupling is the size of eQVzz/h, for the isotope's tabulated quadrupole moment Q (Stone, IAEA, INDC(NDS)-0833, 2021).", "Spin–orbit coupling is left out, which can move the gradients at and beside Ir. In our tests it moved some heavy elements' by next to nothing, and Bi's in Bi₂Se₃ by over half."], "caution": "Some of these results are doubtful; see the notes after them.", "structure": {"cell": {"a": 7.327, "c": 4.368}, "sites": [["La", "3f", 0.4112, 0, 0], ["Ir", "1a", 0, 0, 0], ["Al", "3g", 0.7841, 0, 0.5], ["Ge", "2d", "1/3", "2/3", 0.5]], "relaxed_in": "r²SCAN", "starting_structure": "a calculated one from the Alexandria database"}, "values": {"sites": {"La": {"Vzz_1e21_V_per_m2": -3.89, "asymmetry": 0.15, "isotope": "139La", "quadrupole_coupling_size_MHz": 19.4, "highest_NQR_line_MHz": 4.14}, "Ir": {"Vzz_1e21_V_per_m2": 0.83, "asymmetry": 0.0, "Vzz_axis": "along c", "isotope": "191Ir", "quadrupole_coupling_size_MHz": 16.3, "highest_NQR_line_MHz": 8.17}, "Al": {"Vzz_1e21_V_per_m2": -3.21, "asymmetry": 0.22, "isotope": "27Al", "quadrupole_coupling_size_MHz": 11.4, "highest_NQR_line_MHz": 3.38}, "Ge": {"Vzz_1e21_V_per_m2": -13.9, "asymmetry": 0.0, "isotope": "73Ge", "quadrupole_coupling_size_MHz": 65.9, "highest_NQR_line_MHz": 11.0}}}, "ground_state": {"method": "r²SCAN", "program": "dft", "energy_above_hull_meV_per_atom": 50, "magnetic_order": "none"}, "notes_on_the_results": {"notes": ["By Löwdin's projections in the DFT code, Ir's d orbitals hold 8.01 electrons, and dxy + dx²−y² − (dxz + dyz)/2 − dz² is +0.16, with z along the axis of Vzz. These counts move charge from anions to cations, so they compare only between sites with like neighbours, and to about 0.03 electron. A positive imbalance makes Vzz more positive, but uneven p orbitals, which aren't counted, often outweigh it.", "The gradient at Ir is less sure than the known error says.", "At La, Al and Ge, a coarser mesh of k-points may change the gradient by up to a quarter, or by 0.04 × 10²¹ V/m² where it is small."]}, "run_times": {"this_property": ["r²SCAN single point with electric field gradients (9 atoms, 2,299 k-points): 2.1 min on 4 vCPUs (Intel Xeon).", "r²SCAN single point with electric field gradients on a coarser k-mesh as a check (9 atoms, 1,215 k-points): 85 s on 4 vCPUs (Intel Xeon).", "r²SCAN single point (9 atoms, 539 k-points): 26 s on 4 vCPUs (AMD EPYC).", "Together these used 16 vCPU-minutes."]}}